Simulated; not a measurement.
{"formula": "MoN2F5", "space_group": "Immm", "property": "electronic permittivity and Born charges", "method": {"name": "HSE06 perturbation theory, with the ions held, on the structure from r²SCAN+U+rVV10 (U = 2.7 eV on Mo), in its magnetic order and averaged over that order's domains", "program": "dft", "known_error": "In our tests of HSE06 on 15 magnetic insulators, beside four in which it gave no value or didn't finish, the electronic permittivity was typically 6% from the measured one, and no crystal's mean error was much over 10%, except in two compounds of Eu, whose values were 20 and 51% too high, but no tested crystal was made of layers or chains or had a moment on a 4d or 5d metal."}, "notes": ["The indices and the reflectance, at normal incidence, hold well below the gap and above the vibrations, and the polarisability is by Clausius and Mossotti's relation. A single permittivity is a mean over directions, and the single index and the reflectance follow from the mean electronic permittivity. The principal indices are listed lowest first, and the birefringence is their spread.", "Tensors have x along a and y in the plane of a and b, and a Born tensor is that of the atom at its site's listed position, with a row for each direction of the field. An element's sites are numbered in the structure's order.", "The structure's stability wasn't tested in HSE06.", "The remaining notes are on the crystal's structure and ground state.", "r²SCAN+U+rVV10 can choose the wrong magnetic order, or give one to a crystal that really has none.", "A U can give moments to a compound with one d electron that really has none, as it does the metal SrVO₃, and VO₂, whose ions really pair."], "caution": "The crystal's structure or ground state is in some doubt; see the notes after the results.", "values": {"electronic_permittivity": 2.14, "refractive_index": 1.46, "principal_refractive_indices": [1.447, 1.461, 1.481], "birefringence": 0.034, "reflectance_below_the_gap": 0.035, "electronic_polarisability_Å3_per_formula_unit": 8.44, "electronic_permittivity_tensor": [[2.13, 0, 0], [0, 2.19, 0], [0, 0, 2.1]], "born_charges_e": [{"site": "Mo", "mean": 5.15, "tensor": [[5.46, 0, 0], [0, 5.08, 0], [0, 0, 4.9]]}, {"site": "N", "mean": 0.01, "tensor": [[0, 0, 0], [0, -0.01, 0], [0, 0, 0.04]]}, {"site": "F1", "mean": -1.39, "tensor": [[-3.42, 0, 0], [0, -0.36, 0], [0, 0, -0.39]]}, {"site": "F2", "mean": -0.94, "tensor": [[-0.51, 0, 0], [0, -1.17, -0.69], [0, -0.68, -1.15]]}]}, "structure": {"cell": {"a": 4.015, "b": 7.359, "c": 8.681}, "sites": [["Mo", "2a", 0, 0, 0], ["N", "4h", 0, 0.0743, 0.5], ["F", "2b", 0, 0.5, 0.5], ["F", "8l", 0, 0.1715, 0.1548]], "relaxed_in": "r²SCAN+U+rVV10 (U = 2.7 eV on Mo)", "starting_structure": "a calculated one from the Alexandria database"}, "ground_state": {"method": "r²SCAN+U+rVV10", "program": "dft", "energy_above_hull_meV_per_atom": 50, "magnetic_order": "antiferromagnetic"}, "notes_on_the_results": {"notes": ["The remaining notes are on the crystal's structure and ground state.", "The gap in r²SCAN+U+rVV10 may be too narrow, but a U on Mo or W can also open a gap in a crystal that is really a metal."]}, "run_times": {"this_property": ["HSE06 single point (16 atoms, 3×3×3 k-mesh, spin-polarised): 60 s on 16 vCPUs (AMD EPYC).", "HSE06 DFPT permittivity and Born charges with their ground state (16 atoms, 3×3×3 k-mesh, further k-points of its own for the field's response, spin-polarised): 4.0 min on 32 vCPUs (Intel Xeon).", "Together these used 2.4 vCPU-hours."]}}